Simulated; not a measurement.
{"formula": "Sn3Se4", "space_group": "R-3m", "property": "Bader charges", "method": {"name": "r²SCAN+rVV10, with Bader's analysis of the density", "program": "our DFT code", "known_error": "In our tests on over 100 crystals, our DFT code's and VASP's mean charges of an element differed by 0.01 e in the median, and by about 0.3 e at most, in perchlorates, where our DFT code's match a calculation with all the electrons."}, "notes": ["Sites are numbered by element in the order of the structure's list, and are given only where an element's atoms differ by 0.05 e or more.", "A Bader charge is not an oxidation state: in a salt it's usually smaller, and in an alloy it also counts how the atoms share the space.", "Our own script averages the atoms' charges, and gives any maximum of the density on a bond between two like atoms of a non-metal or metalloid to those atoms.", "Electrons between the atoms, as in an electride, count as an atom's unless the density has a maximum there.", "The values leave out spin–orbit coupling."], "values": {"mean_charges_e": {"Sn": 1.01, "Se": -0.75}, "charges_of_unlike_sites_e": {"Se1": -0.69, "Se2": -0.82}, "mean_basin_volumes_Å3": {"Sn": 21.2, "Se": 30.4}}, "structure": {"cell": {"a": 4.046, "c": 39.178}, "sites": [["Sn", "3a", 0, 0, 0], ["Sn", "6c", 0, 0, 0.2409], ["Se", "6c", 0, 0, 0.1295], ["Se", "6c", 0, 0, 0.3756]], "relaxed_in": "r²SCAN+rVV10", "starting_structure": "a calculated one from the Alexandria database"}, "ground_state": {"method": "r²SCAN+rVV10", "program": "our DFT code", "energy_above_hull_meV_per_atom": 39, "magnetic_order": "none"}, "run_times": {"this_property": ["Our DFT code, r²SCAN+rVV10 single point with Bader charges (7 atoms, 432 k-points): 17 s on 4 vCPUs (AMD EPYC)."]}}